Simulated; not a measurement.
{"material": "amorphous SiO₂/largely crystalline HfO₂ with an oxide layer of 75% La and 25% Nb", "family": "dipole layers between amorphous silica and largely crystalline hafnia", "design": {"dopant": "Nb", "codopant": "La", "share": 75}, "added_cations_1e14_per_cm2": {"La": 5.44, "Nb": 1.81}, "method": "Learned potentials made this structure. NEP89 quenched the two films, and PET-MAD relaxed them, and then, with every mass set to 25 u, melted the middle of the stack at 5000 K, held it at 3200 K for 4.5 ps, cooled it to 1400 K in 9 ps and then to 100 K, and relaxed it. r²SCAN at 500 eV (PAW, Γ point, dipole correction) then relaxed it for up to 12 steps, towards 0.12 eV/Å. Atoms tagged 0 stayed where the potentials put them, and those tagged 2 moved as one body. The undoped stacks' and crystalline oxides' values were calculated beforehand in the DFT code, with the same PAW files. A threshold shift is the vacuum step of a blank, which is the same stack with a layer of HfO₂, less this stack's.", "check_against_measurements": "This method missed its check: for six elements, differences between mean shifts were 0.32 V off, where 0.25 was allowed and predicting no change gives 0.44. That supports a large change's direction, and not its size. The other quantities are unchecked. No measured shift was compared for Nb.", "limits": "There is no silicon channel, gate metal or fixed charge, and the layer was put at the interface by hand. The potentials have no explicit long-range electrostatics. PET-MAD's energies favour large dipoles more than r²SCAN's do, so it probably exaggerates differences between layers. The slab's free faces can set its gap. The melt's height is fixed by an assumed volume for each oxide, which the added thickness mostly repeats.", "note": "This is one small glass. Its step scatters from glass to glass by 0.6 to 1.2 V, depending on the layer, so only the mean of many is a prediction. A state's shares are as the DFT code divides it among the atoms, and another division would give other shares.", "zero_of_the_shifts": "The blank only adds HfO₂ to HfO₂, which should shift nothing, yet its vacuum step lies 0.26 ± 0.05 V from that of the stack with no layer, for an unknown cause. So the zero of these shifts is unsure by about that much, and those from the blank were mostly more negative than the measured ones.", "threshold_shift_of_all_cells_V": {"mean": -0.548, "standard_error": 0.065, "cells": 128, "mean_from_the_stack_with_no_layer": -0.283}, "r2SCAN": {"vacuum_step_hafnia_less_silica_eV": -1.15, "slab_gap_eV": 3.651, "highest_filled_state_shares": {"O": 0.94, "Si": 0.0, "Hf": 0.05, "La": 0.01, "Nb": 0.0}, "lowest_empty_state_shares": {"O": 0.32, "Si": 0.02, "Hf": 0.02, "La": 0.05, "Nb": 0.59}, "threshold_shift_V": -0.675, "largest_force_left_eV_per_angstrom": 0.099, "dopants": {"La": {"effective_coordination_number": 5.13, "oxygen_bond_angstrom": 2.389, "share_of_its_oxygens_on_Si": 0.43, "share_of_its_oxygens_on_Hf": 0.5}, "Nb": {"effective_coordination_number": 3.66, "oxygen_bond_angstrom": 1.85, "share_of_its_oxygens_on_Si": 0.25, "share_of_its_oxygens_on_Hf": 0.12}}, "Si_O_Si_bridges": 41, "oxygens_on_one_Si": 14, "O_O_bonds": 0}, "structure_from_the_learned_potentials": {"cell_angstrom": [10.5, 10.5, 30.0], "elements": "O Si O O O O O O Si Si O O O Si O O O Si O O Si O O O Si Si O Si Si Si Si O O O O O O Si Si O Si O Si O O O O O Si Si O O O Si O O O Si O O Si O Si O O Si Si O O O O O Hf O O O Hf O O O O O O O O O Hf O Hf O O O O O O O Hf O O O O O Hf O Hf O O O Hf O Hf Hf Hf O O O Hf O Hf Hf O O O Hf Hf O Hf O Hf O O Hf O O O Hf O Hf Hf Hf O Hf O O La O O O O O La O La O La La Nb O O O O O O Nb O La", "tags": "1100001100011111010100011011000110001000100101011100010010010101011010002121112222112222121221221112211112122222121211112112212221221111121221111111111111111111111111", "positions_angstrom": [[8.322, 7.032, 11.748], [0.649, 1.298, 9.489], [7.84, 9.416, 5.919], [8.157, 5.403, 7.708], [1.144, 0.239, 6.166], [3.814, 4.537, 5.906], [7.771, 9.079, 10.146], [6.839, 0.937, 9.94], [5.002, 1.686, 6.442], [2.759, 5.348, 6.869], [5.724, 2.92, 5.696], [5.267, 9.436, 10.687], [6.798, 4.449, 18.638], [5.644, 0.686, 17.484], [7.043, 4.861, 11.913], [4.323, 7.923, 14.966], [7.448, 3.324, 9.217], [8.549, 5.407, 11.624], [1.737, 1.59, 8.288], [4.457, 1.43, 12.618], [8.158, 5.497, 6.081], [0.932, 2.723, 5.968], [3.029, 6.828, 6.288], [9.083, 5.078, 10.11], [8.74, 8.471, 11.25], [9.995, 9.21, 8.972], [10.18, 8.508, 10.431], [1.154, 2.176, 11.695], [6.322, 9.556, 6.485], [4.019, 7.942, 6.903], [8.679, 4.283, 8.759], [5.185, 5.713, 10.292], [9.185, 9.546, 12.393], [1.177, 5.092, 6.768], [6.14, 9.698, 8.103], [0.122, 8.522, 5.923], [6.915, 9.689, 13.815], [4.744, 5.787, 8.765], [5.435, 4.437, 6.15], [9.903, 0.354, 9.021], [5.514, 5.337, 11.827], [5.652, 0.36, 5.825], [0.051, 3.935, 6.546], [4.602, 4.159, 12.466], [9.838, 3.474, 7.94], [5.024, 2.813, 10.35], [8.956, 8.503, 7.959], [1.245, 0.62, 11.008], [8.507, 9.782, 13.897], [6.197, 2.286, 9.351], [4.578, 7.365, 8.34], [5.369, 8.294, 6.071], [9.338, 4.465, 5.592], [4.627, 6.424, 14.36], [8.583, 6.984, 5.681], [2.973, 9.179, 6.813], [0.276, 2.642, 10.363], [1.333, 9.26, 6.77], [5.412, 1.902, 7.987], [2.57, 2.956, 11.589], [9.041, 8.372, 6.337], [6.876, 0.743, 18.582], [1.845, 1.586, 6.668], [9.549, 4.842, 12.705], [5.596, 4.886, 7.712], [4.206, 2.725, 11.764], [6.407, 9.884, 9.703], [3.397, 1.702, 6.259], [8.984, 8.556, 14.815], [3.217, 5.222, 8.452], [0.969, 8.95, 8.326], [6.674, 5.241, 5.451], [6.548, 7.676, 24.122], [9.768, 4.558, 18.553], [0.004, 5.937, 24.496], [2.37, 8.989, 17.128], [5.648, 0.889, 20.494], [1.916, 0.282, 19.499], [2.446, 9.433, 24.543], [5.251, 9.425, 24.492], [2.765, 4.178, 22.719], [0.045, 4.189, 22.532], [4.184, 9.371, 20.848], [6.649, 2.536, 20.645], [2.447, 5.928, 24.537], [8.02, 0.679, 22.731], [6.546, 0.676, 24.119], [7.692, 9.43, 24.549], [10.438, 4.097, 20.395], [0.051, 0.68, 22.535], [8.457, 9.324, 17.18], [10.497, 2.441, 24.486], [2.77, 0.678, 22.728], [8.321, 5.965, 16.839], [5.301, 7.67, 22.534], [8.023, 7.683, 22.738], [2.579, 7.294, 16.121], [1.317, 9.698, 14.016], [6.669, 5.965, 20.613], [5.294, 4.175, 22.526], [2.44, 2.432, 24.538], [2.072, 5.921, 17.494], [5.573, 4.186, 20.371], [7.188, 7.783, 18.876], [0.206, 0.887, 20.345], [0.053, 7.694, 22.543], [4.459, 0.475, 18.688], [8.017, 4.184, 22.726], [3.885, 5.927, 23.009], [7.688, 2.43, 24.537], [9.135, 5.933, 23.022], [1.297, 4.182, 24.116], [10.32, 5.733, 16.937], [5.3, 0.672, 22.531], [1.962, 7.949, 19.805], [5.25, 5.921, 24.488], [5.69, 7.774, 20.434], [1.33, 5.612, 20.398], [0.162, 7.482, 20.404], [8.195, 9.728, 19.066], [5.246, 2.428, 24.485], [9.748, 0.479, 18.722], [4.192, 6.009, 20.956], [1.303, 7.683, 24.126], [1.297, 0.682, 24.12], [4.381, 7.579, 18.79], [3.886, 9.429, 23.014], [7.693, 5.926, 24.547], [9.13, 2.433, 23.012], [9.959, 7.206, 18.55], [0.002, 9.441, 24.506], [3.881, 2.429, 23.008], [6.743, 9.585, 20.608], [9.419, 2.413, 20.934], [5.214, 2.135, 16.925], [8.072, 5.959, 19.042], [9.644, 9.331, 20.721], [6.543, 4.177, 24.114], [3.162, 9.336, 19.024], [9.139, 9.433, 23.026], [2.771, 7.681, 22.731], [2.991, 6.074, 19.365], [0.708, 7.132, 15.633], [9.283, 5.933, 20.833], [6.94, 8.086, 16.035], [3.154, 5.777, 14.641], [9.277, 0.611, 14.467], [5.114, 6.602, 12.796], [1.226, 2.7, 19.887], [0.562, 2.466, 13.157], [2.963, 2.381, 18.513], [0.625, 1.607, 16.24], [4.743, 9.692, 12.854], [0.219, 4.303, 15.456], [1.115, 5.216, 13.422], [0.031, 9.695, 16.298], [1.126, 9.028, 12.35], [5.641, 9.918, 16.559], [0.69, 7.278, 12.639], [2.811, 8.817, 11.833], [8.46, 2.833, 15.699], [4.108, 2.355, 20.748], [4.051, 4.38, 18.923], [10.082, 2.405, 15.015], [5.807, 5.795, 15.245], [6.646, 3.961, 16.437]]}, "structure_after_r2SCAN": {"cell_angstrom": [10.5, 10.5, 30.0], "elements": "O Si O O O O O O Si Si O O O Si O O O Si O O Si O O O Si Si O Si Si Si Si O O O O O O Si Si O Si O Si O O O O O Si Si O O O Si O O O Si O O Si O Si O O Si Si O O O O O Hf O O O Hf O O O O O O O O O Hf O Hf O O O O O O O Hf O O O O O Hf O Hf O O O Hf O Hf Hf Hf O O O Hf O Hf Hf O O O Hf Hf O Hf O Hf O O Hf O O O Hf O Hf Hf Hf O Hf O O La O O O O O La O La O La La Nb O O O O O O Nb O La", "tags": "1100001100011111010100011011000110001000100101011100010010010101011010002121112222112222121221221112211112122222121211112112212221221111121221111111111111111111111111", "positions_angstrom": [[8.388, 7.027, 11.772], [0.655, 1.287, 9.482], [7.84, 9.416, 5.919], [8.157, 5.403, 7.708], [1.144, 0.239, 6.166], [3.814, 4.537, 5.906], [7.809, 9.046, 10.14], [6.94, 0.924, 9.874], [5.002, 1.686, 6.442], [2.759, 5.348, 6.869], [5.724, 2.92, 5.696], [5.334, 9.503, 10.727], [7.011, 4.259, 18.544], [5.927, 0.487, 17.394], [7.109, 4.826, 11.866], [4.469, 7.861, 14.916], [7.448, 3.324, 9.217], [8.612, 5.4, 11.614], [1.737, 1.59, 8.288], [4.467, 1.456, 12.691], [8.158, 5.497, 6.081], [0.932, 2.723, 5.968], [3.029, 6.828, 6.288], [9.119, 5.088, 10.089], [8.804, 8.456, 11.236], [9.995, 9.21, 8.972], [10.217, 8.443, 10.383], [1.221, 2.156, 11.649], [6.322, 9.556, 6.485], [4.019, 7.942, 6.903], [8.679, 4.283, 8.759], [5.224, 5.692, 10.269], [9.322, 9.573, 12.304], [1.177, 5.092, 6.768], [6.14, 9.698, 8.103], [0.122, 8.522, 5.923], [7.057, 9.689, 13.663], [4.744, 5.787, 8.765], [5.435, 4.437, 6.15], [9.903, 0.354, 9.021], [5.586, 5.31, 11.79], [5.652, 0.36, 5.825], [0.051, 3.935, 6.546], [4.648, 4.154, 12.43], [9.838, 3.474, 7.94], [5.076, 2.746, 10.365], [8.956, 8.503, 7.959], [1.306, 0.604, 10.952], [8.643, 9.788, 13.805], [6.23, 2.257, 9.338], [4.578, 7.365, 8.34], [5.369, 8.294, 6.071], [9.338, 4.465, 5.592], [4.758, 6.372, 14.302], [8.583, 6.984, 5.681], [2.973, 9.179, 6.813], [0.296, 2.629, 10.357], [1.333, 9.26, 6.77], [5.412, 1.902, 7.987], [2.627, 2.948, 11.511], [9.041, 8.372, 6.337], [7.158, 0.481, 18.489], [1.845, 1.586, 6.668], [9.62, 4.826, 12.68], [5.596, 4.886, 7.712], [4.249, 2.708, 11.765], [6.457, 9.88, 9.701], [3.397, 1.702, 6.259], [9.136, 8.524, 14.665], [3.217, 5.222, 8.452], [0.969, 8.95, 8.326], [6.674, 5.241, 5.451], [6.826, 7.442, 24.023], [9.999, 4.412, 18.457], [0.282, 5.703, 24.397], [2.546, 8.887, 17.066], [5.925, 0.651, 20.397], [2.216, 0.097, 19.496], [2.724, 9.2, 24.444], [5.529, 9.191, 24.393], [3.043, 3.944, 22.62], [0.323, 3.955, 22.433], [4.447, 9.143, 20.751], [6.903, 2.314, 20.521], [2.725, 5.694, 24.438], [8.298, 0.445, 22.632], [6.824, 0.443, 24.02], [7.97, 9.196, 24.45], [10.68, 3.886, 20.282], [0.329, 0.446, 22.436], [8.7, 9.075, 17.098], [10.774, 2.207, 24.387], [3.048, 0.444, 22.629], [8.51, 5.815, 16.753], [5.579, 7.436, 22.435], [8.301, 7.449, 22.639], [2.73, 7.184, 16.074], [1.498, 9.677, 13.93], [6.912, 5.743, 20.537], [5.572, 3.941, 22.427], [2.718, 2.199, 24.439], [2.234, 5.796, 17.418], [5.805, 3.953, 20.263], [7.379, 7.566, 18.78], [0.456, 0.672, 20.242], [0.331, 7.46, 22.444], [4.739, 0.22, 18.575], [8.295, 3.95, 22.627], [4.163, 5.694, 22.91], [7.966, 2.196, 24.438], [9.413, 5.699, 22.923], [1.575, 3.948, 24.016], [10.506, 5.606, 16.858], [5.578, 0.438, 22.432], [2.203, 7.739, 19.729], [5.528, 5.687, 24.389], [5.924, 7.551, 20.334], [1.57, 5.394, 20.303], [0.412, 7.257, 20.328], [8.465, 9.452, 18.986], [5.524, 2.194, 24.386], [10.039, 0.196, 18.613], [4.436, 5.781, 20.847], [1.581, 7.449, 24.027], [1.575, 0.448, 24.021], [4.594, 7.365, 18.678], [4.164, 9.195, 22.915], [7.97, 5.692, 24.448], [9.408, 2.2, 22.913], [10.129, 7.067, 18.509], [0.28, 9.207, 24.408], [4.159, 2.195, 22.909], [7.013, 9.35, 20.535], [9.681, 2.19, 20.834], [5.476, 1.956, 16.893], [8.289, 5.763, 18.969], [9.896, 9.115, 20.658], [6.821, 3.944, 24.015], [3.392, 9.124, 18.949], [9.417, 9.2, 22.927], [3.049, 7.447, 22.632], [3.223, 5.858, 19.264], [0.861, 7.056, 15.58], [9.524, 5.708, 20.748], [7.183, 7.918, 15.889], [3.294, 5.708, 14.573], [9.416, 0.59, 14.414], [5.225, 6.59, 12.742], [1.428, 2.492, 19.695], [0.672, 2.434, 13.121], [3.231, 2.128, 18.411], [0.848, 1.522, 16.184], [4.807, 9.701, 12.907], [0.428, 4.227, 15.368], [1.233, 5.195, 13.332], [0.22, 9.615, 16.196], [1.256, 9.008, 12.268], [5.928, 9.791, 16.381], [0.827, 7.255, 12.558], [2.927, 8.816, 11.727], [8.672, 2.779, 15.698], [4.383, 2.13, 20.647], [4.261, 4.162, 18.802], [10.277, 2.337, 14.99], [5.952, 5.709, 15.147], [6.794, 3.843, 16.339]]}, "run_times": ["melt and quench of 2 cells with the learned potential PET-MAD, 64 runs (166 atoms): 2,450 to 6,468 s each on 4 vCPUs (AMD EPYC, Intel Xeon).", "r²SCAN relaxation, 128 runs (166 atoms): 124 to 1,191 s each on 16 vCPUs (AMD EPYC, Intel Xeon).", "HSE06 single point, 4 runs (166 atoms): 526 to 824 s each on 16 vCPUs (AMD EPYC, Intel Xeon)."]}